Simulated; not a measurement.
{"formula": "BiSbO4", "space_group": "C2/c", "property": "the optical frequencies, with the atoms that move in each", "method": {"name": "lattice dynamics at Γ, starting from the crystal as relaxed in PBEsol", "program": "our DFT code", "run_in": "PBEsol", "as_run": ["Our DFT code calculated the vibrations at Γ by perturbation theory in PBEsol, for the relaxed crystal."], "in_general": "The harmonic frequencies at the zone centre of the primitive cell are calculated in the ground state's own method and magnetic order, for a metal or an insulator. They leave out the longitudinal shift, anharmonicity and the rest of the zone, so they can't show that a crystal is stable. Against 15 or more crystals' measurements, r²SCAN's and HSE06's highest frequency was typically 2 or 3% off, more if soft. Our DFT code gives the force constants, or VASP the forces on displaced atoms, from which our own scripts take them. The scripts impose the crystal's symmetry and the acoustic sum rule, and find the modes."}, "notes": ["Our DFT code calculated the vibrations at Γ by perturbation theory in PBEsol, for the relaxed crystal."], "values": {"lowest_optical_vibration_at_Γ_in_cm⁻¹": 56, "highest_vibration_at_Γ_without_the_longitudinal_shift_in_cm⁻¹": 733}, "structure": {"cell": {"a": 11.998, "b": 4.934, "c": 5.501, "beta": 105.59}, "sites": [["Bi", "4e", 0, 0.2434, 0.25], ["Sb", "4c", 0.25, 0.25, 0], ["O", "8f", 0.0957, 0.0918, 0.9634], ["O", "8f", 0.1845, 0.456, 0.6765]], "relaxed_in": "PBEsol", "starting_structure": "a measured one from the Crystallography Open Database"}, "notes_on_the_results": {"notes": ["Optical vibrations at Γ in cm⁻¹, each with the element that has the largest share of its kinetic energy: 56 (99% Bi), 73 (44% Bi), 116 (46% Sb), 135 (55% Bi), 135 (99% Bi), 151 (45% O), 152 (57% O), 185 (66% O), 199 (81% Sb), 207 (99% O), 234 (99% O), 240 (81% O), 246 (78% O), 259 (81% Sb), 268 (73% Sb), 305 (99% O), 311 (89% O), 365 (90% O), 381 (99% O), 383 (84% O), 397 (100% O), 407 (57% O), 433 (100% O), 456 (100% O), 498 (93% O), 551 (100% O), 585 (100% O), 593 (95% O), 610 (93% O), 638 (94% O), 671 (95% O), 704 (100% O), 733 (100% O). In a polar crystal these are the transverse frequencies.", "Each element's frequency in cm⁻¹, if one of its atoms moved in every primitive cell, all in step, with the other atoms held, as a root mean square over sites and directions: Bi 119, Sb 256 and O 452. The root mean square of all the frequencies at Γ, with the three acoustic ones as zero, is 386 cm⁻¹."]}, "run_times": {"this_calculation": ["Our DFT code, PBEsol DFPT Γ-point phonons with their ground state (12 atoms, 100 k-points): 20 s on 16 vCPUs (Intel Xeon)."]}}